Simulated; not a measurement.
{"formula": "Ba4SrFe3O12", "space_group": "Im-3m", "property": "band gap", "method": {"name": "HSE06, without phonons or spin–orbit coupling", "program": "dft", "known_error": "In our tests HSE06 and r²SCAN disagreed on which magnets are half-metals, as on Co₂MnSi and Co₂FeSi, and we have no test of one spin's gap against measurement."}, "notes": ["HSE06 exaggerates a metal's splitting of the spins, and can make a half-metal of one that really has no such gap, or no moments.", "The calculation keeps the crystal's symmetry, so it could miss a gap that needs orbitals or charges to order, or atoms to pair.", "The remaining notes are on the crystal's structure and ground state.", "r²SCAN+U can choose the wrong magnetic order, or give one to a crystal that really has none."], "caution": "Some of these results are doubtful; see the notes after them.", "structure": {"cell": {"a": 8.183}, "sites": [["Ba", "8c", 0.25, 0.25, 0.25], ["Sr", "2a", 0, 0, 0], ["Fe", "6b", 0, 0.5, 0.5], ["O", "12d", 0.25, 0, 0.5], ["O", "12e", 0.2832, 0, 0]], "relaxed_in": "r²SCAN+U (U = 2.5 eV on Fe)", "starting_structure": "a calculated one from the Alexandria database"}, "values": {"band_gap_eV": 0.0, "gap_of_one_spin_eV": 2.69, "sizes_of_the_largest_moments_within_atomic_spheres_μB": {"Fe": 3.13, "O": 0.17}}, "ground_state": {"method": "r²SCAN+U", "program": "dft", "energy_above_hull_meV_per_atom": 93, "band_gap_eV": 0.0, "magnetic_order": "ferromagnetic"}, "notes_on_the_results": {"notes": ["It is a half-metal in HSE06: the minority spin has a gap of 2.69 eV, with the Fermi level about 0.5 eV above the gap's lower edge.", "In r²SCAN+U it isn't a half-metal.", "HSE06's run for the gap ends with other moments than the ground state's: the net moment per formula unit goes from 10.94 to 10.00 μB.", "The remaining notes are on the crystal's structure and ground state.", "The crystal comes out as a metal with its U, which suits insulators: a U favours moments, and an order of charges or orbitals that would open a gap can be missed."]}, "run_times": {"this_property": ["HSE06 single point with band energies (20 atoms, 4×4×4 k-mesh, bands at 4 k-points, spin-polarised): 2.1 min on 16 vCPUs (Intel Xeon).", "HSE06 single point with band energies (20 atoms, 4×4×4 k-mesh, bands at 4 k-points, spin-polarised): 33 s on 32 vCPUs (AMD EPYC).", "PBEsol+U single point, 2 runs (20 atoms, 2×2×2 k-mesh, spin-polarised): 7 s each on 4 vCPUs (AMD EPYC).", "PBEsol+U search for the lowest filling of the orbitals (20 atoms, 2×2×2 k-mesh, spin-polarised, light settings): 1.7 min on 4 vCPUs (AMD EPYC).", "Together these used 59 vCPU-minutes."]}}